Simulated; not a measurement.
{"formula": "MoSb2O6", "space_group": "P-1", "property": "Seebeck coefficient against doping and temperature", "of": {"carriers": "electrons"}, "method": {"name": "Boltzmann equation at a constant relaxation time, on r²SCAN's bands with spin–orbit coupling", "program": "The DFT code and BoltzTraP2 26.3.1", "known_error": "In our only tests with gaps over 1 eV in r²SCAN, on three oxides and TiCoSb, whose gaps reach 2.2 eV, it fell short of all 14 measured coefficients, typically by a third. Our checks add no k-points between the lines that a note describes, so a value can occasionally be off by several times what they show, above all where many bands cross near an edge, as in a supercell."}, "notes": ["Each mass is that of one parabolic band with as many electrons and the same conductivity or Seebeck coefficient.", "While one sign of carrier conducts, the coefficient depends on how the relaxation time changes with energy, and not on its length. The second set of values has scattering in proportion to the density of states, which in doped crystals missed measurements by more, nearly always falling short, and sometimes had the wrong sign.", "The highest power factor is sought among the dopings of 10¹⁷ to 10²¹ per cm³ that give the coefficient the carriers' own sign, and leave the Fermi level within 0.5 eV of the gap.", "Doping only moves the Fermi level in the static crystal's bands, which is crude at 10²¹ per cm³. Phonon drag and polarons are left out, and whether the crystal can be so doped or so heated isn't calculated.", "The remaining notes are on the crystal's structure and ground state.", "The gap in r²SCAN is typically 20 to 30% too narrow, by our tests."], "caution": "Some of these results are doubtful; see the notes after them.", "values": {"net_doping_per_cm3": [1e+18, 1e+19, 1e+20, 1e+21], "seebeck_coefficient_microvolt_per_K": {"300 K": [-576, -378, -181, -28], "600 K": [-635, -436, -238, -53], "900 K": [-666, -468, -270, -76]}, "seebeck_coefficient_with_scattering_by_density_of_states_microvolt_per_K": {"300 K": [-570, -372, -174, -10], "600 K": [-621, -423, -224, -30], "900 K": [-648, -450, -250, -50]}, "seebeck_coefficient_by_axis_microvolt_per_K": {"best conducting": {"300 K": [-577, -379, -182, -32], "600 K": [-637, -438, -241, -61], "900 K": [-670, -472, -273, -81]}, "second": {"300 K": [-575, -377, -179, -19], "600 K": [-630, -432, -233, -37], "900 K": [-659, -460, -261, -61]}, "third": {"300 K": [-604, -406, -209, -32], "600 K": [-687, -489, -294, -200], "900 K": [-824, -643, -451, -312]}}, "conductivity_over_relaxation_time_1e18_per_ohm_m_s": {"300 K": [0.02, 0.2, 1.9, 15], "600 K": [0.018, 0.18, 1.8, 14], "900 K": [0.016, 0.16, 1.6, 12]}, "conductivity_over_relaxation_time_by_axis_1e18_per_ohm_m_s": {"best conducting": {"300 K": [0.037, 0.37, 3.6, 29], "600 K": [0.034, 0.34, 3.3, 27], "900 K": [0.031, 0.31, 3.0, 24]}, "second": {"300 K": [0.022, 0.22, 2.1, 15], "600 K": [0.02, 0.2, 1.9, 13], "900 K": [0.017, 0.17, 1.7, 12]}, "third": {"300 K": [6.2e-05, 0.00063, 0.0066, 0.078], "600 K": [7.4e-05, 0.00074, 0.0077, 0.098], "900 K": [0.00011, 0.0011, 0.011, 0.2]}}, "undoped_seebeck_coefficient_microvolt_per_K": {"900 K": -285}, "undoped_seebeck_coefficient_with_scattering_by_density_of_states_microvolt_per_K": {"900 K": -725}, "undoped_seebeck_coefficient_by_axis_microvolt_per_K": {"best conducting": {"900 K": -300}, "second": {"900 K": -637}, "third": {"900 K": 542}}, "undoped_conductivity_over_relaxation_time_1e18_per_ohm_m_s": {"900 K": 0.00019}, "undoped_conductivity_over_relaxation_time_by_axis_1e18_per_ohm_m_s": {"best conducting": {"900 K": 0.00033}, "second": {"900 K": 0.00017}, "third": {"900 K": 7.8e-05}}, "undoped_carriers_of_each_sign_per_cm3": {"900 K": 7800000000000000.0}, "fermi_level_above_the_conduction_band_bottom_eV": {"300 K": [-0.12, -0.06, 0.01, 0.2], "600 K": [-0.28, -0.16, -0.03, 0.19], "900 K": [-0.46, -0.28, -0.09, 0.17]}, "conductivity_mass_in_electron_masses": {"300 K": [1.4, 1.4, 1.5, 1.9], "600 K": [1.6, 1.6, 1.6, 2.1], "900 K": [1.8, 1.8, 1.8, 2.3]}, "seebeck_mass_in_electron_masses": {"300 K": [1.9, 1.9, 1.7, 0.92], "600 K": [1.5, 1.5, 1.4, 0.9], "900 K": [1.3, 1.3, 1.2, 0.87]}, "highest_power_factor_over_relaxation_time_1e10_W_per_m_K2_s": {"300 K": 6.3, "600 K": 11, "900 K": 14}, "doping_at_that_power_factor_per_cm3": {"300 K": 1e+20, "600 K": 2e+20, "900 K": 3e+20}, "seebeck_coefficient_at_that_power_factor_microvolt_per_K": {"300 K": -171, "600 K": -176, "900 K": -184}, "gap_of_these_bands_eV": 1.75}, "structure": {"cell": {"a": 7.534, "b": 7.561, "c": 10.18, "alpha": 70.37, "beta": 70.96, "gamma": 83.29}, "sites": [["Mo", "2i", 0.2229, 0.2765, 0.0152], ["Mo", "2i", 0.2725, 0.7799, -0.001], ["Sb", "2i", 0.0614, 0.1256, 0.6752], ["Sb", "2i", 0.1314, 0.5622, 0.6706], ["Sb", "2i", 0.3806, 0.9202, 0.3349], ["Sb", "2i", 0.4228, 0.3717, 0.3332], ["O", "2i", 0.0219, 0.7345, 0.9405], ["O", "2i", 0.0841, 0.728, 0.1856], ["O", "2i", 0.1278, 0.798, 0.4325], ["O", "2i", 0.1953, 0.3739, 0.5638], ["O", "2i", 0.2363, 0.0232, 0.9413], ["O", "2i", 0.2437, 0.0831, 0.183], ["O", "2i", 0.2568, 0.4689, 0.0643], ["O", "2i", 0.2724, 0.4, 0.8133], ["O", "2i", 0.3088, 0.1146, 0.4353], ["O", "2i", 0.3859, 0.6879, 0.5611], ["O", "2i", 0.3983, 0.7556, 0.8162], ["O", "2i", 0.469, 0.7628, 0.0596]], "relaxed_in": "r²SCAN", "starting_structure": "a measured one from the Crystallography Open Database"}, "ground_state": {"method": "r²SCAN", "program": "dft", "energy_above_hull_meV_per_atom": 0, "magnetic_order": "none"}, "notes_on_the_results": {"notes": ["The bands have a gap of 1.75 eV, against a gap of 1.75 eV without spin–orbit coupling.", "Within 0.3 eV of their bottom, the conduction bands have minima at the zone-boundary point k = (0, 0, 0.5) (one valley). Here k is in the reciprocal axes of the conventional cell. Valleys with a barrier of under 15 meV between them count as one. Where two bands cross, the interpolation can make the crossing look like a valley.", "The sums count the calculated bands' states within 1.2 eV of the band edges, with BoltzTraP2's limit on the Fermi function's argument (fd._FD_XMAX) set to 60. For the second set, our script finds the mean squared velocity at each energy in bins of 0.005 meV, on up to eight randomly shifted k-meshes.", "BoltzTraP2 interpolated the bands from 789 k-points that symmetry leaves distinct, and misses further points near the edges by about 1 meV. The crystal's lattice planes lie up to 9.1 Å apart, so each k-point near a band edge was put on a line of 12 across the zone, at right angles to those planes. As a check, the sums were repeated with lines of half as many, and with a Fourier series that is smoother from one line to the next, each time with other random shifts. That changes the given tables of Seebeck coefficients and conductivities by 1% or less, with a coefficient's size taken as at least 86 μV/K and at most 500.", "The undoped values hang on the gap, and the coefficient above all on the assumption that electrons and holes have the same relaxation time. At 900 K they hold only for a perfect crystal, since a real one's defects can outnumber so few carriers. At 300 and 600 K so few carriers cross the gap that they aren't given.", "The values without an axis are for grains of all orientations side by side. In so low a symmetry the axes are the conductivity's principal ones, which are found anew at each doping and temperature. It can conduct under 5% as well along the third as it does at best, so the coefficient there is of little use."]}, "run_times": {"this_property": ["r²SCAN+SOC single point with band energies, 4 runs (36 atoms, 18 k-points): from 40 s (bands at 32 k-points) to 3.7 min (bands at 107 k-points) on 16 vCPUs, summing to 7.6 min.", "r²SCAN+SOC single point with band energies, 5 runs (36 atoms, 18 k-points): from 2.4 min (bands at 108 k-points) to 17 min (bands at 107 k-points) on 16 vCPUs (Intel Xeon), summing to 36 min.", "BoltzTraP2, band interpolation and Boltzmann transport, 3 runs (36 atoms, 16 bands): from 20 s (477 irreducible k-points) to 29 s (789 irreducible k-points) on 4 vCPUs (Intel Xeon), summing to 74 s.", "BoltzTraP2, band interpolation and search for valleys (36 atoms, 16 bands, 258 irreducible k-points): 2 s on 4 vCPUs (AMD EPYC).", "Together these used 12 vCPU-hours."]}}